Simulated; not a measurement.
{"formula": "CaCmV2O6", "space_group": "Pc", "property": "magnetic ordering temperature, exchange couplings and magnons", "method": {"name": "r²SCAN linear response, with a classical Monte Carlo", "program": "The DFT code and UppASD 6.0.2", "known_error": "On insulators it came within a fifth of the measured ordering temperature for 10 of 16 in our first test, but within a quarter for only 3 of 11 in a second, where it gave 0.5 to 5 times the measured one."}, "notes": ["The spins are turned slightly, with all the electrons free to relax, and the energy is mapped on E = −Σ J e·e over pairs of unit vectors, so a positive J favours parallel spins.", "The response is on a k-mesh of 108 points, with 212 empty bands and a smearing of 0.05 eV.", "The response leaves out the U with which the crystal was relaxed.", "The Curie–Weiss temperature is much rougher than an ordering temperature, and can have the wrong sign where couplings compete.", "An element's sites are numbered as they come in the structure.", "The remaining notes are on the crystal's structure and ground state.", "Nearly all the compounds of Cm from which the hull is built are copies of like elements' compounds, so a missing competing phase is likelier than usual.", "In our tests on oxides, the gap in r²SCAN with a U missed measured ones by 0.5 eV on average, and was about as often too wide as too narrow.", "r²SCAN+U can choose the wrong magnetic order, or give one to a crystal that really has none."], "values": {"curie_temperature_K": null}, "structure": {"cell": {"a": 5.372, "b": 5.501, "c": 9.287, "beta": 124.91}, "sites": [["Ca", "2a", 0, 0.2017, 0], ["Cm", "2a", 0.4742, 0.2998, 0.4988], ["V", "2a", 0.2378, 0.2484, 0.7499], ["V", "2a", 0.7376, 0.247, 0.2485], ["O", "2a", 0.0749, 0.0421, 0.2919], ["O", "2a", 0.4029, 0.4591, 0.2061], ["O", "2a", 0.4883, 0.0434, 0.7058], ["O", "2a", 0.5781, 0.2678, 0.0099], ["O", "2a", 0.8963, 0.2285, 0.4889], ["O", "2a", 0.9916, 0.4603, 0.7937]], "relaxed_in": "r²SCAN+U (U = 1 eV on V)", "starting_structure": "a guess, made by putting other elements into another crystal's structure, with its cell estimated from like compounds, by learned potentials and a fit to DFT's volumes"}, "ground_state": {"method": "r²SCAN+U", "program": "dft", "energy_above_hull_meV_per_atom": 0, "magnetic_order": "ferrimagnetic"}, "notes_on_the_results": {"notes": ["Because of the f moments of Cm, none of the figures below is given as a value.", "In this calculation it is an insulator, with a gap of 0.17 eV. That is judged on a k-mesh, between whose points so narrow a gap may close. Its spins are Cm 6.93, V1 1.73 and V2 1.20 μB, with what they induce around them. Spin–orbit coupling is left out, and the functional describes the f moments of Cm badly, so what follows may be far from the truth.", "The chief couplings in meV, each with the first atom's number of such neighbours and how their spins lie: Cm–V1 −14.6 (1 at 3.13 Å, opposed), −5.4 (1 at 3.24 Å, opposed), −7.3 (1 at 3.38 Å, opposed); Cm–V2 −4.9 (1 at 3.14 Å, opposed), −5.7 (1 at 3.26 Å, opposed), −0.7 (1 at 3.35 Å, opposed); V1–V2 +22.9 (1 at 3.80 Å, parallel), +15.2 (3 at 3.82 Å, parallel), +13.3 (2 at 3.86 Å, parallel); V1–V1 −7.2 (4 at 5.41 Å, parallel). They are chosen by strength, number and nearness, and the strongest left out is V1–V1 −7.1 (2 at 5.43 Å, parallel).", "All of one atom's couplings add up to: Cm +44.3, V1 +63.9, V2 +88.9 meV. In such a sum each counts as positive where it favours this order. The model fades them out between 7 and 14 Å, and each sum is of the faded ones, though the chief couplings are given whole. Couplings that aren't listed change these sums markedly. In the model, parallel spins lie 29 meV per spin above this order, with the structure held.", "In the model this order is stable against every small turn, so no spiral, canting or other order lies lower.", "In a classical Monte Carlo (UppASD) it orders at 145 K, against 269 K in mean field. Couplings that oppose this order cancel 32% of those that favour it. The Monte Carlo's figure is sensitive to errors in that share. The Curie–Weiss temperature is −56 K for these classical spins. In a ferrimagnet the Curie–Weiss temperature describes only the susceptibility far above the transition, and says little about the transition itself.", "Magnons, by UppASD's linear spin-wave theory without anisotropy: their band is 289 meV wide, and the stiffness D of ħω = Dq² is 66 meV Å², the geometric mean of three principal values that run from 38 to 110. That is an exchange stiffness A of 0.94 pJ/m. The highest magnons lie above this calculation's gap of about 0.17 eV, though the theory assumes that they lie far below the electrons' own excitations. So their bandwidth may be far too high.", "With the same couplings, quantum spins that all had one S would have mean-field and Curie–Weiss temperatures (S + 1)/S times as large as these classical ones. But the model's moments differ in size, and if the real spins do too, no such factor holds."]}, "run_times": {"this_property": ["r²SCAN single point (20 atoms, 72 k-points, spin-polarised, light settings): 36 s on 16 vCPUs (Intel Xeon).", "r²SCAN single point with exchange couplings (20 atoms, 108 k-points, spin-polarised): 9.0 min on 16 vCPUs (AMD EPYC).", "UppASD, classical Heisenberg Monte Carlo temperature scan with the model's ground state and spin waves (6 spins and 896 couplings per cell, supercells of some thousands of spins): 35 s on 16 vCPUs (AMD EPYC).", "Together these used 2.7 vCPU-hours."]}}